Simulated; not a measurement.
{"formula": "Tl2OsO2F4", "space_group": "C2/m", "property": "electric field gradients and quadrupole couplings", "method": {"name": "r²SCAN", "program": "dft", "known_error": "These runs use's own PAW data, which differ from the ground state's."}, "notes": ["The gradients are for atoms at rest. Vzz is the tensor's principal value of largest size. A coupling is the size of eQVzz/h, for the isotope's tabulated quadrupole moment Q (Stone, IAEA, INDC(NDS)-0833, 2021).", "Spin–orbit coupling is left out, which can move the gradients at and beside Tl and Os. In our tests it moved some heavy elements' by next to nothing, and Bi's in Bi₂Se₃ by over half.", "We haven't compared a gradient at Tl and Os with measurement, so the known error doesn't cover it.", "The remaining notes are on the crystal's structure and ground state.", "The gap in r²SCAN is typically 20 to 30% too narrow, by our tests."], "values": {"sites": {"Tl": {"Vzz_1e21_V_per_m2": -2.69, "asymmetry": 0.7}, "Os": {"Vzz_1e21_V_per_m2": -47.4, "asymmetry": 0.02, "Vzz_axis": "towards a neighbouring O", "isotope": "189Os", "quadrupole_coupling_size_MHz": 986, "highest_NQR_line_MHz": 493}, "O": {"Vzz_1e21_V_per_m2": -7.39, "asymmetry": 0.03, "isotope": "17O", "quadrupole_coupling_size_MHz": 4.57, "highest_NQR_line_MHz": 1.37}, "F": {"Vzz_1e21_V_per_m2": 15.7, "asymmetry": 0.2}}}, "structure": {"cell": {"a": 10.118, "b": 6.089, "c": 4.769, "beta": 91.31}, "sites": [["Tl", "4i", 0.3358, 0, 0.6959], ["Os", "2a", 0, 0, 0], ["O", "4i", 0.1348, 0, 0.2327], ["F", "8j", 0.0841, 0.2411, 0.789]], "relaxed_in": "r²SCAN", "starting_structure": "a calculated one from the Alexandria database"}, "ground_state": {"method": "r²SCAN", "program": "dft", "energy_above_hull_meV_per_atom": 18, "magnetic_order": "none"}, "notes_on_the_results": {"notes": ["By Löwdin's projections in the DFT code, Os's d orbitals hold 5.58 electrons, and dxy + dx²−y² − (dxz + dyz)/2 − dz² is +0.79, with z along the axis of Vzz. These counts move charge from anions to cations, so they compare only between sites with like neighbours, and to about 0.03 electron. A positive imbalance makes Vzz more positive, but uneven p orbitals, which aren't counted, often outweigh it."]}, "run_times": {"this_property": ["r²SCAN single point with electric field gradients (9 atoms, 256 k-points): 13 s on 4 vCPUs (Intel Xeon).", "r²SCAN single point (9 atoms, 256 k-points): 20 s on 4 vCPUs (Intel Xeon).", "Together these used 2.2 vCPU-minutes."]}}